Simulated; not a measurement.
{"series": "Fluorite oxides with 2 Ag on cation sites and 3 anion vacancies, in a cell of 32 formula units, stress-free", "what_changes": "the host", "about": "These values are gathered from the members' own records, and the series may have further members that aren't given here. A pair of members is compared in the methods that have both. The methods disagree on it if two put it in opposite orders, each by more than any stated margin, and it's otherwise too close to tell if one is within that margin. Signs are counted likewise. A percentage is null where the mean size is within the margin. Agreement between methods doesn't show that they're right.", "quantities": [{"quantity": "the monoclinic (P2₁/c) phase's energy over the polar phase's, in meV per formula unit", "methods_and_checks": ["DFT, from structures that the learned potential PET-MAD proposed. Each semilocal functional has its own relaxations, and any other method is a single point on those of r²SCAN+rVV10. The nearest checks against measurements follow, for r²SCAN+rVV10. The tetragonal phase's energy over the monoclinic's at 0 K, against the heats of that change in hot HfO2 and ZrO2: 28% too high on 2 values (mark 30%); the change is 98% off. This missed our marks. Whether the dopants with which one lab found a high remanent polarisation (Y, La, Sr, Ba, Nd, Sm and Er) favour polar over monoclinic HfO2, at 6.25%, more than those with a low one (Al, Ga, In, Mg, Co and Ni): 42 of 42 pairs go the right way. This met our marks. The order within either group wasn't tested. Which way HfO2's phases move with more Y, Sr, Ba, Mg or Ce, against experiment: 5 of 6 go the right way. This met our marks. The wrong one is Mg's."], "members": [{"member": "Hf0.5Zr0.5O2", "r²SCAN": -44.7, "PBEsol": -46.7, "LDA": -34.3, "HSE06": -55.7}, {"member": "HfO2", "r²SCAN": -52.9, "PBEsol": -53.0, "LDA": -43.3, "HSE06": -60.8}, {"member": "ZrO2", "note": "No value, as the polar phase relaxed to a structure nearer to the tetragonal phase."}]}, {"quantity": "the tetragonal (P4₂/nmc) phase's energy over the polar phase's, in meV per formula unit", "methods_and_checks": ["DFT, from structures that the learned potential PET-MAD proposed. Each semilocal functional has its own relaxations, and any other method is a single point on those of r²SCAN+rVV10. The nearest checks against measurements follow, for r²SCAN+rVV10. The tetragonal phase's energy over the monoclinic's at 0 K, against the heats of that change in hot HfO2 and ZrO2: 28% too high on 2 values (mark 30%); the change is 98% off. This missed our marks. Whether the dopants with which one lab found a high remanent polarisation (Y, La, Sr, Ba, Nd, Sm and Er) favour polar over monoclinic HfO2, at 6.25%, more than those with a low one (Al, Ga, In, Mg, Co and Ni): 42 of 42 pairs go the right way. This met our marks. The order within either group wasn't tested. Which way HfO2's phases move with more Y, Sr, Ba, Mg or Ce, against experiment: 5 of 6 go the right way. This met our marks. The wrong one is Mg's."], "members": [{"member": "Hf0.5Zr0.5O2", "note": "Its own record lists a doubt. The cell that is listed as tetragonal is so only on average. It has distorted with the cell's own period, and only 48% of the Hf and Zr that could have eight bonds keep them. An undistorted tetragonal phase would lie higher.", "r²SCAN": -16.4, "PBEsol": -17.1, "LDA": -22.3, "HSE06": -21.9}, {"member": "HfO2", "note": "Its own record lists a doubt. The cell that is listed as tetragonal is so only on average. It has distorted with the cell's own period, and only 37% of the Hf and Zr that could have eight bonds keep them. An undistorted tetragonal phase would lie higher.", "r²SCAN": -15.3, "PBEsol": -14.8, "LDA": -19.9, "HSE06": -22.6}, {"member": "ZrO2", "note": "No value, as the polar phase relaxed to a structure nearer to the tetragonal phase."}]}, {"quantity": "the polar phase's gap, in eV", "methods_and_checks": ["DFT, from structures that the learned potential PET-MAD proposed. Each semilocal functional has its own relaxations, and any other method is a single point on those of r²SCAN+rVV10. The gap counts a defect's level. The nearest checks against measurements follow. The HSE06 gap, against a film of Hf0.5Zr0.5O2: 6% too high on 1 value (mark 10%). This met our marks."], "members": [{"member": "Hf0.5Zr0.5O2", "r²SCAN+rVV10": 2.85, "r²SCAN": 2.9, "PBEsol": 2.41, "LDA": 2.4, "HSE06": 3.98}, {"member": "HfO2", "r²SCAN+rVV10": 2.82, "r²SCAN": 2.88, "PBEsol": 2.38, "LDA": 2.31, "HSE06": 3.94}, {"member": "ZrO2", "note": "No value, as the polar phase relaxed to a structure nearer to the tetragonal phase."}], "agreement": {"margin": 0.03, "all methods": {"on_each_member's_sign": {"agree": 2, "disagree": 0}, "on_each_pair's_order": {"agree": 0, "disagree": 0, "too_close_to_tell": 1}}, "r²SCAN against r²SCAN+rVV10": {"on_each_member's_sign": {"agree": 2, "disagree": 0}, "on_each_pair's_order": {"agree": 0, "disagree": 0, "too_close_to_tell": 1}, "mean_difference": 0.055, "mean_absolute_difference_as_percent_of_the_mean_size": 1.9, "mean_absolute_difference_in_changes_between_members_as_percent_of_their_mean_size": 33.3}, "PBEsol against r²SCAN+rVV10": {"on_each_member's_sign": {"agree": 2, "disagree": 0}, "on_each_pair's_order": {"agree": 0, "disagree": 0, "too_close_to_tell": 1}, "mean_difference": -0.44, "mean_absolute_difference_as_percent_of_the_mean_size": 15.5, "mean_absolute_difference_in_changes_between_members_as_percent_of_their_mean_size": 0.0}, "LDA against r²SCAN+rVV10": {"on_each_member's_sign": {"agree": 2, "disagree": 0}, "on_each_pair's_order": {"agree": 0, "disagree": 0, "too_close_to_tell": 1}, "mean_difference": -0.48, "mean_absolute_difference_as_percent_of_the_mean_size": 16.9, "mean_absolute_difference_in_changes_between_members_as_percent_of_their_mean_size": 200.0}, "HSE06 against r²SCAN+rVV10": {"on_each_member's_sign": {"agree": 2, "disagree": 0}, "on_each_pair's_order": {"agree": 0, "disagree": 0, "too_close_to_tell": 1}, "mean_difference": 1.12, "mean_absolute_difference_as_percent_of_the_mean_size": 39.7, "mean_absolute_difference_in_changes_between_members_as_percent_of_their_mean_size": 33.3}}}, {"quantity": "the barrier to uniform reversal by the tetragonal structure, in meV per formula unit", "methods_and_checks": ["DFT, from structures that the learned potential PET-MAD proposed. Each semilocal functional has its own relaxations, and any other method is a single point on those of r²SCAN+rVV10. A barrier is its top over the starting state, so it leaves out the larger climb from any lower structure on the way. Barriers have no measured values. The nearest checks against measurements follow, for r²SCAN+rVV10. The steepest slope of a uniform reversal's energy against its polarisation, on the route where it's least, against the coercive fields along c of (111) HfO2 films with Ce, Y or Zr: 7.7 times as large on 5 values (mark 50%). This missed our marks. Films switch by nuclei and moving walls."], "members": [{"member": "Hf0.5Zr0.5O2", "note": "Its own record lists a doubt. In LDA, the reversed state of the route by the tetragonal structure relaxed to a structure nearer to the tetragonal phase. In r²SCAN+rVV10 the band by the tetragonal structure passes through a structure 22 meV per formula unit below both polar states. The barrier that is given counts from the start, and the climb out of that structure is larger.", "r²SCAN+rVV10": 17.1, "r²SCAN": 15.6, "PBEsol": 18.3, "HSE06": 12.7}, {"member": "HfO2", "r²SCAN+rVV10": 30.5, "r²SCAN": 31.8, "PBEsol": 30.6, "LDA": 26.4, "HSE06": 26.7}, {"member": "ZrO2", "note": "No value, as the polar phase relaxed to a structure nearer to the tetragonal phase."}], "agreement": {"margin": 2.0, "all methods": {"on_each_member's_sign": {"agree": 2, "disagree": 0}, "on_each_pair's_order": {"agree": 1, "disagree": 0}}, "r²SCAN against r²SCAN+rVV10": {"on_each_member's_sign": {"agree": 2, "disagree": 0}, "on_each_pair's_order": {"agree": 1, "disagree": 0}, "mean_difference": -0.1, "mean_absolute_difference_as_percent_of_the_mean_size": 5.9, "mean_absolute_difference_in_changes_between_members_as_percent_of_their_mean_size": 20.9}, "PBEsol against r²SCAN+rVV10": {"on_each_member's_sign": {"agree": 2, "disagree": 0}, "on_each_pair's_order": {"agree": 1, "disagree": 0}, "mean_difference": 0.65, "mean_absolute_difference_as_percent_of_the_mean_size": 2.7, "mean_absolute_difference_in_changes_between_members_as_percent_of_their_mean_size": 8.2}, "HSE06 against r²SCAN+rVV10": {"on_each_member's_sign": {"agree": 2, "disagree": 0}, "on_each_pair's_order": {"agree": 1, "disagree": 0}, "mean_difference": -4.1, "mean_absolute_difference_as_percent_of_the_mean_size": 17.2, "mean_absolute_difference_in_changes_between_members_as_percent_of_their_mean_size": 4.5}}}, {"quantity": "the barrier to uniform reversal across the cation planes, in meV per formula unit", "methods_and_checks": ["DFT, from structures that the learned potential PET-MAD proposed. Each semilocal functional has its own relaxations, and any other method is a single point on those of r²SCAN+rVV10. A barrier is its top over the starting state, so it leaves out the larger climb from any lower structure on the way. Barriers have no measured values. The nearest checks against measurements follow, for r²SCAN+rVV10. The steepest slope of a uniform reversal's energy against its polarisation, on the route where it's least, against the coercive fields along c of (111) HfO2 films with Ce, Y or Zr: 7.7 times as large on 5 values (mark 50%). This missed our marks. Films switch by nuclei and moving walls."], "members": [{"member": "Hf0.5Zr0.5O2", "r²SCAN+rVV10": 171.6, "r²SCAN": 178.1, "PBEsol": 166.9, "LDA": 170.3, "HSE06": 191.4}, {"member": "HfO2", "r²SCAN+rVV10": 180.5, "r²SCAN": 187.1, "PBEsol": 175.4, "LDA": 176.6, "HSE06": 200.7}, {"member": "ZrO2", "note": "No value, as the polar phase relaxed to a structure nearer to the tetragonal phase."}], "agreement": {"margin": 2.0, "all methods": {"on_each_member's_sign": {"agree": 2, "disagree": 0}, "on_each_pair's_order": {"agree": 1, "disagree": 0}}, "r²SCAN against r²SCAN+rVV10": {"on_each_member's_sign": {"agree": 2, "disagree": 0}, "on_each_pair's_order": {"agree": 1, "disagree": 0}, "mean_difference": 6.55, "mean_absolute_difference_as_percent_of_the_mean_size": 3.7, "mean_absolute_difference_in_changes_between_members_as_percent_of_their_mean_size": 1.1}, "PBEsol against r²SCAN+rVV10": {"on_each_member's_sign": {"agree": 2, "disagree": 0}, "on_each_pair's_order": {"agree": 1, "disagree": 0}, "mean_difference": -4.9, "mean_absolute_difference_as_percent_of_the_mean_size": 2.8, "mean_absolute_difference_in_changes_between_members_as_percent_of_their_mean_size": 4.5}, "LDA against r²SCAN+rVV10": {"on_each_member's_sign": {"agree": 2, "disagree": 0}, "on_each_pair's_order": {"agree": 1, "disagree": 0}, "mean_difference": -2.6, "mean_absolute_difference_as_percent_of_the_mean_size": 1.5}, "HSE06 against r²SCAN+rVV10": {"on_each_member's_sign": {"agree": 2, "disagree": 0}, "on_each_pair's_order": {"agree": 1, "disagree": 0}, "mean_difference": 20.0, "mean_absolute_difference_as_percent_of_the_mean_size": 11.4, "mean_absolute_difference_in_changes_between_members_as_percent_of_their_mean_size": 4.5}}}, {"quantity": "the barrier on the lowest free path found, in meV per formula unit", "methods_and_checks": ["DFT, from structures that the learned potential PET-MAD proposed. Each semilocal functional has its own relaxations, and any other method is a single point on those of r²SCAN+rVV10. A barrier is its top over the starting state, so it leaves out the larger climb from any lower structure on the way. On a free path the rows of atoms needn't reverse in step, so its barrier depends on the cell's size. The main method is r²SCAN+rVV10. The other methods have only the saddle that is highest in the main one. Barriers have no measured values. The nearest checks against measurements follow, for r²SCAN+rVV10. The steepest slope of a uniform reversal's energy against its polarisation, on the route where it's least, against the coercive fields along c of (111) HfO2 films with Ce, Y or Zr: 7.7 times as large on 5 values (mark 50%). This missed our marks. Films switch by nuclei and moving walls."], "members": [{"member": "Hf0.5Zr0.5O2", "note": "Its rows are in step at its top. Not every route had a reversed state to search towards.", "r²SCAN+rVV10": 15.6, "r²SCAN": 13.7, "PBEsol": 14.2, "LDA": 14.1, "HSE06": 11.0}, {"member": "HfO2", "note": "Not every route had a reversed state to search towards. Its own record lists a doubt. On the free path HSE06 has only a point at the r²SCAN+rVV10 top, and is much lower there. Its own top may lie elsewhere on that path and be higher.", "r²SCAN+rVV10": 19.4, "r²SCAN": 17.9, "PBEsol": 17.8, "LDA": 17.6, "HSE06": 13.2}, {"member": "ZrO2", "note": "No value, as the polar phase relaxed to a structure nearer to the tetragonal phase."}], "agreement": {"margin": 2.0, "all methods": {"on_each_member's_sign": {"agree": 2, "disagree": 0}, "on_each_pair's_order": {"agree": 1, "disagree": 0}}, "r²SCAN against r²SCAN+rVV10": {"on_each_member's_sign": {"agree": 2, "disagree": 0}, "on_each_pair's_order": {"agree": 1, "disagree": 0}, "mean_difference": -1.7, "mean_absolute_difference_as_percent_of_the_mean_size": 9.7, "mean_absolute_difference_in_changes_between_members_as_percent_of_their_mean_size": 10.5}, "PBEsol against r²SCAN+rVV10": {"on_each_member's_sign": {"agree": 2, "disagree": 0}, "on_each_pair's_order": {"agree": 1, "disagree": 0}, "mean_difference": -1.5, "mean_absolute_difference_as_percent_of_the_mean_size": 8.6, "mean_absolute_difference_in_changes_between_members_as_percent_of_their_mean_size": 5.3}, "LDA against r²SCAN+rVV10": {"on_each_member's_sign": {"agree": 2, "disagree": 0}, "on_each_pair's_order": {"agree": 1, "disagree": 0}, "mean_difference": -1.65, "mean_absolute_difference_as_percent_of_the_mean_size": 9.4, "mean_absolute_difference_in_changes_between_members_as_percent_of_their_mean_size": 7.9}, "HSE06 against r²SCAN+rVV10": {"on_each_member's_sign": {"agree": 2, "disagree": 0}, "on_each_pair's_order": {"agree": 1, "disagree": 0}, "mean_difference": -5.4, "mean_absolute_difference_as_percent_of_the_mean_size": 30.9, "mean_absolute_difference_in_changes_between_members_as_percent_of_their_mean_size": 42.1}}}, {"quantity": "the polarisation that reverses by the tetragonal structure, in μC/cm²", "methods_and_checks": ["DFT, from structures that the learned potential PET-MAD proposed. Each semilocal functional has its own relaxations, and any other method is a single point on those of r²SCAN+rVV10. The nearest checks against measurements follow, for r²SCAN+rVV10. The polarisation by the tetragonal route, against spontaneous ones inferred from Y-doped HfO2 films: 12% off on 3 values (mark 20%). This met our marks. That polarisation, against √3 times the remanent one of (111) HfO2 films with Ce, Y or Zr: 2.1 times as large on 5 values (mark 20%); the changes are 46% off; 2 of 2 go the right way. This missed our marks. A remanent value counts only the part of a film that is polar and switches."], "members": [{"member": "Hf0.5Zr0.5O2", "note": "Its own record lists a doubt. In LDA, the reversed state of the route by the tetragonal structure relaxed to a structure nearer to the tetragonal phase.", "r²SCAN+rVV10": 35.2, "r²SCAN": 33.3, "PBEsol": 37.9}, {"member": "HfO2", "r²SCAN+rVV10": 39.8, "r²SCAN": 38.4, "PBEsol": 40.4, "LDA": 42.0}, {"member": "ZrO2", "note": "No value, as the polar phase relaxed to a structure nearer to the tetragonal phase."}], "agreement": {"margin": 0.3, "all methods": {"on_each_member's_sign": {"agree": 2, "disagree": 0}, "on_each_pair's_order": {"agree": 1, "disagree": 0}}, "r²SCAN against r²SCAN+rVV10": {"on_each_member's_sign": {"agree": 2, "disagree": 0}, "on_each_pair's_order": {"agree": 1, "disagree": 0}, "mean_difference": -1.65, "mean_absolute_difference_as_percent_of_the_mean_size": 4.4, "mean_absolute_difference_in_changes_between_members_as_percent_of_their_mean_size": 10.9}, "PBEsol against r²SCAN+rVV10": {"on_each_member's_sign": {"agree": 2, "disagree": 0}, "on_each_pair's_order": {"agree": 1, "disagree": 0}, "mean_difference": 1.65, "mean_absolute_difference_as_percent_of_the_mean_size": 4.4, "mean_absolute_difference_in_changes_between_members_as_percent_of_their_mean_size": 45.7}}}, {"quantity": "the polarisation that reverses across the cation planes, in μC/cm²", "methods_and_checks": ["DFT, from structures that the learned potential PET-MAD proposed. Each semilocal functional has its own relaxations, and any other method is a single point on those of r²SCAN+rVV10. The nearest checks against measurements follow, for r²SCAN+rVV10. The polarisation by the tetragonal route, against spontaneous ones inferred from Y-doped HfO2 films: 12% off on 3 values (mark 20%). This met our marks. That polarisation, against √3 times the remanent one of (111) HfO2 films with Ce, Y or Zr: 2.1 times as large on 5 values (mark 20%); the changes are 46% off; 2 of 2 go the right way. This missed our marks. A remanent value counts only the part of a film that is polar and switches."], "members": [{"member": "Hf0.5Zr0.5O2", "r²SCAN+rVV10": 65.9, "r²SCAN": 66.4, "PBEsol": 65.3, "LDA": 66.1}, {"member": "HfO2", "r²SCAN+rVV10": 65.0, "r²SCAN": 65.5, "PBEsol": 64.6, "LDA": 65.2}, {"member": "ZrO2", "note": "No value, as the polar phase relaxed to a structure nearer to the tetragonal phase."}], "agreement": {"margin": 0.3, "all methods": {"on_each_member's_sign": {"agree": 2, "disagree": 0}, "on_each_pair's_order": {"agree": 1, "disagree": 0}}, "r²SCAN against r²SCAN+rVV10": {"on_each_member's_sign": {"agree": 2, "disagree": 0}, "on_each_pair's_order": {"agree": 1, "disagree": 0}, "mean_difference": 0.5, "mean_absolute_difference_as_percent_of_the_mean_size": 0.8, "mean_absolute_difference_in_changes_between_members_as_percent_of_their_mean_size": 0.0}, "PBEsol against r²SCAN+rVV10": {"on_each_member's_sign": {"agree": 2, "disagree": 0}, "on_each_pair's_order": {"agree": 1, "disagree": 0}, "mean_difference": -0.5, "mean_absolute_difference_as_percent_of_the_mean_size": 0.8, "mean_absolute_difference_in_changes_between_members_as_percent_of_their_mean_size": 22.2}, "LDA against r²SCAN+rVV10": {"on_each_member's_sign": {"agree": 2, "disagree": 0}, "on_each_pair's_order": {"agree": 1, "disagree": 0}, "mean_difference": 0.2, "mean_absolute_difference_as_percent_of_the_mean_size": 0.3, "mean_absolute_difference_in_changes_between_members_as_percent_of_their_mean_size": 0.0}}}]}